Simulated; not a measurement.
{"formula": "LaIrSn2", "space_group": "Cmcm", "property": "Mössbauer parameters", "of": {"nucleus": "119Sn"}, "method": {"name": "r²SCAN", "program": "dft", "known_error": "In our tests its isomer shifts missed 27 measured ones by 0.12 mm/s on average, and its splittings were typically a quarter off, and too large for tin(II)."}, "notes": ["The parameters are for atoms at rest. Velocities are for the γ ray of 23.87 keV. The splitting has the sign of eQVzz, for the excited level's tabulated quadrupole moment Q of −132 mb (Stone, IAEA, INDC(NDS)-0833, 2021).", "The isomer shift is against CaSnO₃ or SnO₂, from the density at the nucleus by a straight line that is fitted to the measured shifts of 27 sites. How well it ranks similar crystals hasn't been tested.", "Spin–orbit coupling is left out, which can move the gradients at and beside Ir and Sn. In our tests it moved some heavy elements' by next to nothing, and Bi's in Bi₂Se₃ by over half."], "values": {"sites": {"Sn": {"isomer_shift_mm_per_s": 1.86, "quadrupole_splitting_mm_per_s": -1.16, "Vzz_1e21_V_per_m2": 13.6, "asymmetry": 0.42, "Vzz_axis": "at 81° to its shortest bond (to Ir)"}}}, "structure": {"cell": {"a": 4.454, "b": 11.447, "c": 7.471}, "sites": [["La", "4c", 0, 0.0686, 0.25], ["Ir", "4c", 0, 0.7989, 0.25], ["Sn", "8f", 0, 0.3495, 0.0452]], "relaxed_in": "r²SCAN", "starting_structure": "a calculated one from the Open Quantum Materials Database"}, "ground_state": {"method": "r²SCAN", "program": "dft", "energy_above_hull_meV_per_atom": 34, "magnetic_order": "none"}, "notes_on_the_results": {"notes": ["By Löwdin's projections, Sn's valence shell holds 1.39 s and 2.74 p electrons, of which the p orbital along the axis of Vzz holds 0.83 electrons, and the two across it 0.95 each on average. These counts move charge from anions to cations, so they compare only between sites with like neighbours, and to about 0.03 electron. In our tests an imbalance of under 0.2 electron followed the gradient poorly. In a few test crystals an s electron was worth about +3.6 mm/s of shift, and a p electron −0.4.", "The remaining notes are on the crystal's structure and ground state.", "The crystal lies 34 meV per atom above another structure of this formula, one built by analogy with a form of LaRhSn₂, in space group Cmcm too but with its atoms arranged differently."]}, "run_times": {"this_property": ["r²SCAN single point with electric field gradients, 2 runs (8 atoms): 7 s (960 k-points) and 27 s (2,058 k-points) on 16 vCPUs.", "r²SCAN single point (8 atoms, 540 k-points): 75 s on 4 vCPUs (Intel Xeon).", "Together these used 14 vCPU-minutes."]}}